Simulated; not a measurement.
{"compound": "Fe2(acac)3(hfac)2", "formula": "C25H23F12Fe2O10", "g_per_mol": 823.1, "ligands_with_charges_guessed_from_their_bond_lengths": {"acac": "CC(=O)C=C(C)[O-], bound 1 by 2 O, 2 by 2 O to 2 metal atoms", "hfac": "FC(F)(F)C(=O)C=C([O-])C(F)(F)F, bound by 2 O"}, "crystal": "The start is a measured structure (at 100 K, Lieberman et al., 2015, doi:10.1039/C4SC04002C; COD 1518761). Some of its sites were disordered, and only one of each was kept. As it's used here, it's in P-1 and is made of molecules, with 2 C25H23F12Fe2O10 in a primitive cell.", "method": "Plane-wave PAW DFT in VASP 6.6.1, at 520 eV, without spin–orbit coupling. rev-vdW-DF2 relaxed the crystal, with its cell and in its starting symmetry unless a mode at Γ proved clearly unstable, and the free molecule. r²SCAN-D4, r²SCAN+rVV10 and, in all but the dearest crystals, PBE0-D4 are single points on those structures. The compound is taken to stay this crystal and to evaporate whole: melting, other crystal forms, the loss of a ligand and decomposition weren't calculated, so a value doesn't show that it can be sublimed. Each molecule is in a cube that keeps it over 9 Å from its images, with a dipole correction. The crystal's k-mesh is 2×2×1 for its energies, in a primitive cell of 9.5×11.6×16.4 Å, and repeats over at least 10.5 Å for its relaxation. PBE0's exact exchange is cut off at 7 Å in both phases. No larger or smaller molecule was tried in the vapour. Its vibrations weren't calculated, so it has no vapour pressure, and the crystal's stability is untested.", "known_errors": ["In a check against measurements, rev-vdW-DF2 met our marks for enthalpies and temperatures, but missed our mark for changes between like compounds. They're mostly halides, carbonyls, cyclopentadienyls and β-diketonates, with no amide or alkoxide. Some vibrations, single points and gases' shapes were redone after its first scores.", "On 69 measured crystals the enthalpy's mean error was 13% in rev-vdW-DF2, 13% in r²SCAN-D4, 19% in r²SCAN+rVV10 and 11% in PBE0-D4, with biases of +8%, +3%, +17% and +3%. Part of that is the measurements', as two of one compound differ by 13% on average, in the 39 that have several. In rev-vdW-DF2 the change between 92 like pairs was off by 14 kJ/mol (81% of its mean size), with the right sign in 40 of the 53 changes of 10 kJ/mol or more.", "On 29, the kelvins at which a measured pressure is reached were off by 8%, 12%, 8% and 12%, in that order of methods, and the pressures by a mean 1.0, 1.6, 1.0 and 1.7 powers of ten. For the 16 metal-organics, hypothetical packings included, log10 of the calculated pressure over the measured one averaged +1.2, +1.9, +0.1 and +2.4, and 9 M(acac)3's entropies of sublimation were 12 to 20% too high, which r²SCAN+rVV10's high enthalpies offset.", "Hypothetical packings were off by 24% in 25 enthalpies and 15% in 6 temperatures, in rev-vdW-DF2. The worst temperature, ZrBr4's, was off by -44%.", "A second DFT program, our DFT code, repeated 44 early crystals' static energies on the same structures. It differed by a mean 1.5% in r²SCAN+rVV10, but was always lower in rev-vdW-DF2: by 4 to 7% for compounds with carbon, and by up to 18% for halides.", "In small crystals, 680 eV (six tested) or finer grids (five) moved the static energies by 0.6% at most. Another 3 Å on the least vacuum and the mesh's least repeat (eleven) moved them by up to 0.3%, or 2% in SbI3. A larger cell for the vibrations moved six crystals' entropies by up to 1.6%, and their lowest optical modes by up to 7%, but in 39 whose first cell had forces of over 0.04 eV/Å it moved the entropy by up to 6%, and in 17 of those a low mode by 10 to 58%. ", "For a random 30 early molecules of over 35 atoms, a longer search of the gas's shapes, from another seed, gained at most 0.6 kJ/mol (0.3% of the static energy). "], "spin": {"net_unpaired_electrons": "9", "about": "The lowest that a first search found in r²SCAN, for the molecule in its starting shape. It's held in both phases, with the crystal's molecules parallel. The others may differ in a metal's own spin, and so needn't be a ladder of couplings. A second search started with some metals' moments reversed or lowered, and the others are the lowest from both.", "others_in_kJ_per_mol_above_it": {"1 (partly opposed)": 1, "5": 76, "3 (partly opposed)": 76, "7": 79}}, "sublimation": [{"change": "Fe2(acac)3(hfac)2, crystal → Fe2(acac)3(hfac)2, gas", "static_energy_kJ_per_mol": {"rev-vdW-DF2": 163.1, "r²SCAN-D4": 155.7, "r²SCAN+rVV10": 185.8, "PBE0-D4": 144.2, "range": "41.6 kJ/mol, 26% of their mean size"}, "enthalpy_at_298_K_kJ_per_mol_guessed_as_2RT_less": {"rev-vdW-DF2": 158.1, "r²SCAN-D4": 150.8, "r²SCAN+rVV10": 180.8, "PBE0-D4": 139.2, "range": "41.6 kJ/mol, 26% of their mean size"}}], "parts_of_the_first_static_energy_kJ_per_mol": {"parting_the_rigid_molecules_in_rev-vdW-DF2": 176.6, "their_relaxing_in_the_gas_in_rev-vdW-DF2": -13.5, "the_D4_term_of_r²SCAN-D4": 102.2, "the_D4_term_of_PBE0-D4": 163.0}, "in_rev-vdW-DF2": {"mean_bonds_Å": {"measured": {"Fe–O": 2.054}, "relaxed_crystal": {"Fe–O": 2.049}, "gas": {"Fe–O": 2.045}}, "crystal": {"density_g_per_cm3": 1.71, "short_contacts_between_molecules_Å": {"H···H": 2.09, "F···H": 2.41, "O···H": 2.48, "Fe···F": 3.73}, "space_group": "P-1", "hall_symbol": "-P 1", "cell_Å_and_degrees": [9.541, 11.597, 16.354, 102.463, 96.425, 112.179], "fractional_sites": "Fe 0.7989 0.0580 0.1726; Fe 0.7770 0.3286 0.2460; F 0.5195 0.1770 0.4609; F 0.5153 0.3648 0.5187; F 0.3763 0.2485 0.3897; F 0.9003 0.7608 0.4682; F 0.0488 0.6927 0.5384; F 0.0981 0.7408 0.4191; F 0.6403 0.7148 0.1816; F 0.4460 0.5223 0.1402; F 0.5476 0.6180 0.2776; F 0.1094 0.4984 0.0696; F 0.0894 0.6849 0.0963; F 0.1997 0.6328 0.1994; O 0.7171 0.0044 0.2711; O 0.9584 0.9894 0.1979; O 0.9017 0.1188 0.0781; O 0.6453 0.9026 0.0826; O 0.6582 0.2741 0.3355; O 0.9146 0.4977 0.3402; O 0.6445 0.4255 0.2163; O 0.9017 0.4082 0.1645; O 0.9383 0.2421 0.2487; O 0.6379 0.1398 0.1625; C 0.9219 0.9622 0.3353; C 0.1375 0.2799 0.1693; C 0.4194 0.9432 0.0881; C 0.7474 0.4810 0.4397; C 0.8289 0.5841 0.1646; C 0.7825 0.9778 0.3333; C 0.0005 0.9649 0.2676; C 0.0437 0.1967 0.0886; C 0.4982 0.8646 0.0626; C 0.0838 0.3029 0.2437; C 0.4876 0.0730 0.1359; C 0.6500 0.3504 0.4022; C 0.8758 0.5445 0.4070; C 0.6925 0.5298 0.1937; C 0.9258 0.5192 0.1538; C 0.6976 0.9590 0.4048; C 0.1428 0.9374 0.2742; C 0.1126 0.1965 0.0106; C 0.4062 0.7263 0.0100; C 0.1899 0.4020 0.3237; C 0.3871 0.1427 0.1573; C 0.5157 0.2857 0.4439; C 0.9822 0.6857 0.4579; C 0.5830 0.5985 0.1988; C 0.0811 0.5843 0.1289; H 0.9668 0.9388 0.3908; H 0.2585 0.3389 0.1716; H 0.2940 0.8998 0.0654; H 0.7251 0.5339 0.4965; H 0.8585 0.6765 0.1499; H 0.7613 0.9402 0.4569; H 0.5836 0.8763 0.3789; H 0.6759 0.0453 0.4299; H 0.1491 0.8859 0.2108; H 0.1462 0.8812 0.3199; H 0.2466 0.0300 0.2962; H 0.1669 0.1270 0.0038; H 0.2030 0.2923 0.0152; H 0.0220 0.1631 0.9525; H 0.3734 0.6651 0.0537; H 0.4778 0.6925 0.9715; H 0.2997 0.7146 0.9688; H 0.1522 0.4813 0.3411; H 0.3106 0.4421 0.3165; H 0.1810 0.3555 0.3760; H 0.4104 0.1839 0.2272; H 0.2638 0.0783 0.1335; H 0.4165 0.2254 0.1298"}, "gas": {"Fe2(acac)3(hfac)2": {"search": "The learned potential OrbMol-v2 relaxed 24 shaken starts, with any groups turned, and no other isomer tried. DFT relaxed the shape that it has in the crystal's start, and the potential's lowest. They ended within 0.3 kJ/mol.", "ligand_atoms_at_bonding_distance": "Fe has 6 O (×2)", "dipole_D_in_r²SCAN": 8.05, "structure_Å": "Fe -2.284 -1.501 1.072; Fe 0.188 0.037 -0.239; F -2.434 3.370 -2.608; F -0.624 4.001 -3.680; F -1.424 1.978 -3.976; F 2.939 4.626 -0.708; F 2.620 3.907 1.344; F 3.895 2.764 -0.032; F 4.910 -0.407 -2.763; F 3.119 -0.693 -3.999; F 3.529 1.270 -3.099; F 2.935 -3.191 2.065; F 4.734 -1.993 1.669; F 3.141 -1.194 2.954; O -3.491 -0.200 0.153; O -3.383 -1.163 2.709; O -1.026 -2.566 2.211; O -3.184 -3.133 0.406; O -0.854 1.337 -1.364; O 1.362 1.624 0.297; O 1.518 -0.203 -1.783; O 1.406 -1.183 0.801; O -1.003 0.084 1.520; O -1.203 -1.502 -0.724; C -4.357 0.907 2.066; C -0.272 -0.792 3.602; C -2.632 -2.982 -1.906; C 0.753 3.121 -1.464; C 3.394 -0.990 -0.525; C -4.120 0.787 0.684; C -4.018 -0.084 3.002; C -0.448 -2.159 3.274; C -3.336 -3.515 -0.807; C -0.513 0.260 2.727; C -1.622 -2.018 -1.847; C -0.379 2.408 -1.872; C 1.537 2.680 -0.390; C 2.759 -0.454 -1.652; C 2.660 -1.315 0.620; C -4.623 1.832 -0.271; C -4.408 0.068 4.448; C 0.081 -3.224 4.193; C -4.348 -4.608 -1.024; C -0.196 1.674 3.107; C -0.971 -1.544 -3.108; C -1.208 2.949 -3.046; C 2.756 3.507 0.045; C 3.595 -0.075 -2.882; C 3.385 -1.923 1.830; H -4.908 1.779 2.418; H 0.179 -0.554 4.565; H -2.881 -3.372 -2.892; H 1.029 4.030 -1.990; H 4.468 -1.153 -0.538; H -5.183 2.628 0.234; H -5.264 1.355 -1.029; H -3.766 2.265 -0.809; H -5.001 -0.806 4.759; H -4.980 0.985 4.636; H -3.496 0.072 5.066; H 0.514 -2.808 5.111; H 0.853 -3.798 3.658; H -0.730 -3.924 4.443; H -4.088 -5.469 -0.391; H -4.406 -4.926 -2.072; H -5.336 -4.253 -0.694; H 0.035 1.768 4.175; H -1.048 2.322 2.847; H 0.670 2.023 2.521; H -1.132 -0.459 -3.212; H -1.373 -2.060 -3.988; H 0.118 -1.691 -3.055"}}}, "run_times": ["r²SCAN single point on a molecule, to choose its spin, in VASP, 11 runs (72 atoms): 258 to 1,748 s each on 32 vCPUs (AMD EPYC, Intel Xeon).", "rev-vdW-DF2 relaxation of a crystal and its cell in VASP (144 atoms): 4,816 s on 16 vCPUs (Intel Xeon).", "single points on a crystal, up to r²SCAN+rVV10, in VASP (144 atoms): 3,268 s on 16 vCPUs (AMD EPYC).", "single points on a crystal, up to PBE0, in VASP (144 atoms): 52,915 s on 32 vCPUs (Intel Xeon).", "rev-vdW-DF2 single point on a molecule in its crystal's shape, in VASP (72 atoms): 2,765 s on 32 vCPUs (Intel Xeon).", "a search of a molecule's shapes, with the learned potential OrbMol-v2 (72 atoms): 158 s on 8 vCPUs (Intel Xeon).", "rev-vdW-DF2 relaxation of a molecule in VASP, 2 runs (72 atoms): 6,899 to 7,601 s each on 32 vCPUs (AMD EPYC).", "single points on a molecule, up to r²SCAN+rVV10, in VASP (72 atoms): 4,383 s on 32 vCPUs (AMD EPYC).", "single points on a molecule, up to PBE0, in VASP (72 atoms): 14,533 s on 32 vCPUs (AMD EPYC)."]}